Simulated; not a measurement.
{"formula": "LiTlPuCl6", "space_group": "P-31c", "property": "Bader charges", "method": {"name": "r²SCAN+U (U = 1 eV on Pu), with Bader's analysis of the density", "program": "our DFT code", "known_error": "In our tests on over 100 crystals, our DFT code's and VASP's mean charges of an element differed by 0.01 e in the median, and by about 0.3 e at most, in perchlorates, where our DFT code's match a calculation with all the electrons."}, "notes": ["A Bader charge is not an oxidation state: in a salt it's usually smaller, and in an alloy it also counts how the atoms share the space.", "Our own script averages the atoms' charges, and gives any maximum of the density on a bond between two like atoms of a non-metal or metalloid to those atoms.", "The values leave out spin–orbit coupling.", "The remaining notes are on the crystal's structure and ground state.", "An order of f orbitals can distort a crystal far more here than it really does.", "r²SCAN+U can choose the wrong magnetic order, or give one to a crystal that really has none."], "caution": "The crystal's structure or ground state is in some doubt; see the notes after the results.", "structure": {"cell": {"a": 6.753, "c": 13.933}, "sites": [["Li", "2c", "1/3", "2/3", 0.25], ["Tl", "2b", 0, 0, 0], ["Pu", "2d", "2/3", "1/3", 0.25], ["Cl", "12i", -0.0027, 0.3655, 0.6447]], "relaxed_in": "r²SCAN+U (U = 1 eV on Pu)", "starting_structure": "a calculated one from the Alexandria database"}, "values": {"mean_charges_e": {"Li": 0.92, "Tl": 0.82, "Pu": 2.3, "Cl": -0.67}, "mean_basin_volumes_Å3": {"Li": 3.8, "Tl": 33.9, "Pu": 18.1, "Cl": 34.3}}, "ground_state": {"method": "r²SCAN+U", "program": "our DFT code", "energy_above_hull_meV_per_atom": 12, "magnetic_order": "ferromagnetic", "kind_of_order_is_decided_in_this_method": false}, "notes_on_the_results": {"notes": ["The basins leave out 5% of the cell, where the density is under 0.001 electrons per bohr³.", "The remaining notes are on the crystal's structure and ground state.", "The ground state's moments on plutonium are the spins alone, without the orbital moments that spin–orbit coupling brings. The real moments on plutonium, and their order, may be quite different, or they may vanish.", "The magnetic order is undecided, since the lowest states are too close to rank with confidence.", "An order of the f orbitals strains the crystal by up to 1.2% and shifts atoms by up to 0.05 Å, which is averaged out in the structure that is given."]}, "run_times": {"this_property": ["Our DFT code, r²SCAN+U single point with Bader charges (18 atoms, 75 k-points, spin-polarised): 77 s on 16 vCPUs (Intel Xeon)."]}}